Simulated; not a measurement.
{"formula": "ScCdSn", "space_group": "Cmmm", "property": "Bader charges", "method": {"name": "r²SCAN, with Bader's analysis of the density", "program": "our DFT code", "known_error": "In our tests on over 100 crystals, our DFT code's and VASP's mean charges of an element differed by 0.01 e in the median, and by about 0.3 e at most, in perchlorates, where our DFT code's match a calculation with all the electrons."}, "notes": ["A Bader charge is not an oxidation state: in a salt it's usually smaller, and in an alloy it also counts how the atoms share the space.", "Our own script averages the atoms' charges, and gives any maximum of the density on a bond between two like atoms of a non-metal or metalloid to those atoms.", "Electrons between the atoms, as in an electride, count as an atom's unless the density has a maximum there.", "The values leave out spin–orbit coupling."], "values": {"mean_charges_e": {"Sc": 1.39, "Cd": -0.31, "Sn": -1.08}, "mean_basin_volumes_Å3": {"Sc": 13.0, "Cd": 22.8, "Sn": 30.5}}, "structure": {"cell": {"a": 4.324, "b": 14.389, "c": 4.264}, "sites": [["Sc", "4i", 0, 0.3399, 0], ["Cd", "2a", 0, 0, 0], ["Cd", "2c", 0.5, 0, 0.5], ["Sn", "4j", 0, 0.1677, 0.5]], "relaxed_in": "r²SCAN", "starting_structure": "a calculated one from the Open Quantum Materials Database"}, "ground_state": {"method": "r²SCAN", "program": "our DFT code", "energy_above_hull_meV_per_atom": 26, "magnetic_order": "none"}, "run_times": {"this_property": ["Our DFT code, r²SCAN single point with Bader charges (6 atoms, 672 k-points): 23 s on 4 vCPUs (Intel Xeon)."]}}